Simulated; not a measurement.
{"formula": "Mn3FeS4", "space_group": "P-43m", "property": "electric field gradients and quadrupole couplings", "method": {"name": "r²SCAN", "program": "dft", "known_error": "In our tests on 74 crystals, none a known magnet or with a U, 83 quadrupole couplings lay typically 10% from the measured ones, but small ones can be far off, and in four salts with nearly degenerate d orbitals Fe's Mössbauer splittings were mostly 1.6 to 3 times too large."}, "notes": ["The gradients are for atoms at rest. Vzz is the tensor's principal value of largest size. A coupling is the size of eQVzz/h, for the isotope's tabulated quadrupole moment Q (Stone, IAEA, INDC(NDS)-0833, 2021).", "The gradients are those of the magnetic state, whose order, uneven filling of the orbitals or slight distortion can give a site a gradient or an asymmetry that the structure's symmetry forbids. Where it makes a site's atoms differ, the largest is given. An NQR line leaves out the hyperfine field of that order, which would split it.", "The remaining notes are on the crystal's structure and ground state.", "r²SCAN's large moments can open a gap in a chalcogenide or pnictide of Fe, Co or Ni that is really a metal, as FeSe is, though a real gap may also be over twice as wide.", "r²SCAN can choose the wrong magnetic order, or give one to a crystal that really has none."], "caution": "The crystal's structure or ground state is in some doubt; see the notes after the results.", "structure": {"cell": {"a": 5.613}, "sites": [["Mn", "3c", 0, 0.5, 0.5], ["Fe", "1b", 0.5, 0.5, 0.5], ["S", "4e", 0.2606, 0.2606, 0.2606]], "relaxed_in": "r²SCAN", "starting_structure": "a calculated one from the Open Quantum Materials Database"}, "values": {"sites": {"Mn": {"Vzz_1e21_V_per_m2": -2.92, "asymmetry": 0.0, "Vzz_axis": "along ⟨100⟩", "isotope": "55Mn", "quadrupole_coupling_size_MHz": 23.3, "highest_NQR_line_MHz": 6.99}, "Fe": {"Vzz_1e21_V_per_m2": -12.2, "asymmetry": 0.0}, "S": {"Vzz_1e21_V_per_m2": -2.08, "asymmetry": 0.09, "isotope": "33S", "quadrupole_coupling_size_MHz": 3.48, "highest_NQR_line_MHz": 1.74}}}, "ground_state": {"method": "r²SCAN", "program": "dft", "energy_above_hull_meV_per_atom": 91, "magnetic_order": "ferrimagnetic"}, "notes_on_the_results": {"notes": ["Among the atoms of Mn, Vzz lies along 3 different directions.", "By Löwdin's projections, Mn's d orbitals hold 5.45 electrons, and dxy + dx²−y² − (dxz + dyz)/2 − dz² is −0.08, with z along the axis of Vzz. These counts move charge from anions to cations, so they compare only between sites with like neighbours, and to about 0.03 electron. A positive imbalance makes Vzz more positive, but uneven p orbitals, which aren't counted, often outweigh it.", "The remaining notes are on the crystal's structure and ground state.", "In its magnetic order, a distortion strains the crystal by up to 1.4% and shifts atoms by up to 0.02 Å, which is averaged out in the structure that is given."]}, "run_times": {"this_property": ["r²SCAN single point with electric field gradients (8 atoms, 250 k-points, spin-polarised): 51 s on 4 vCPUs (AMD EPYC).", "r²SCAN single point (8 atoms, 250 k-points, spin-polarised): 65 s on 4 vCPUs (AMD EPYC).", "Together these used 7.7 vCPU-minutes."]}}